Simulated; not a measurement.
{"film": "amorphous In–Si–Zn oxide (In:Si:Zn = 3:1:2)", "defect": "one H in an oxygen vacancy", "series": "Single H atoms in oxygen vacancies in amorphous In–Si–Zn oxide (In:Si:Zn = 3:1:2), from site to site", "method": "Plane-wave PAW DFT in our DFT code, at the one k-point (¼, ¼, ¼) and at the film's own fixed lattice. r²SCAN found the structures, with the middle of a smooth cutoff at 330 eV in the searches and then at 540 eV. HSE06, DD-PBE0 and HISS are single points at those structures, at 510 eV. DD-PBE0 has 1/ε∞ = 0.282 of exact exchange, by the film's calculated ε∞, and HISS is a double range-separated hybrid. An even number of electrons was relaxed without spin, and then tested for a lower magnetic state in r²SCAN, but in the hybrids only at saddles with a narrow gap. \"HSE06, relaxed\" is no single point, but has each structure converged again in HSE06. At each charge DFT relaxed starting structures about the site, and for a full shell that stayed there a learned potential proposed more. The lowest form at the site was taken, which needn't be the lowest in the cell. Where hops were searched, it then settled, step by step, into any lower minimum that it reaches with its electrons kept, either over less than 0.2 eV or, if that minimum is no hop away, by a way no higher than its lowest hop. Values are for the settled form unless they say otherwise. Only forms with the H on metal were searched, and a hydroxyl beside trapped electrons may lie lower, as one did by 1.1 eV in r²SCAN in a cell of amorphous SnO₂. Further electrons count as the defect's if a metal within 4.2 Å of the H has a good share of them, so their trap may be a new bond beside it. Some starts at −1 moved metals, an O or the H by 1 to 3 Å to make room for one, and how fast such a form arises is unknown. The learned potential followed up only the first round of those starts, and only where that gave a new or lower form. A formation energy has the Fermi level at the conduction edge, counts O from ½O₂ and H from ½H₂ at rest, and has Kumagai and Oba's correction for a charge's images. A level (q/q′) is the Fermi level at which those charges tie. Levels are counted from the same method's conduction edge in the perfect cell, with its atoms at rest, so a negative one is in the gap and a positive one in the band. That edge is at Γ, from a 2×2×2 mesh. Electrons that spread over more than a quarter of the atoms are the band's, and give no value. Atoms' shares and charges, lengths and harmonic wavenumbers are r²SCAN's. A free energy adds the ideal gas and three modes for each atom that comes or goes, and no other change in the film's vibrations or edges. To see whether the glass itself had relaxed, each full shell's form was undone, with any missing O put back in the best of up to 25 holes. A form one hop away wasn't, and may include such a gain. It's the end of one of the lowest few hops, and others may end lower. A metal counts as bonded to O and to H within 2.65 and 2.45 Å for In, 2.15 and 1.95 Å for Si and 2.5 and 2.25 Å for Zn. A bond to O is broken or made if it passes that by 0.15 Å on both sides. Coordinates are in Å from the O, the vacant site, the H or the middle of two H.", "film's_making": "The film is modelled by 6 cubic and periodic cells of 145 atoms, with no surface and no hydrogen of their own. They're fully oxidised (In at +3, Si at +4, Zn at +2), so no cation dopes them, and they have no carriers. A learned potential cooled each from a melt, at 30 K/ps from 1,900 to 700 K, at no pressure. Its cations began mixed at random, and cells so small can't show whether they would separate. r²SCAN relaxed the cells to zero pressure, though a cube keeps a shear stress, mostly of 1 to 2 GPa, and aged them: it put a vacancy (neutral, and +2) or a proton at each O, or a hydride beside each metal atom, relaxed, undid that and relaxed again, and kept forms that were over 0.04 eV lower with no O–O or metal–metal bond. A wider search can still find lower ones. A sputtered or ALD film isn't made so, and its structure may differ.", "known_errors": "A random sample of defects was repeated, across some tens of amorphous oxides of In or Sn with various other cations. At the same structures, 34 r²SCAN levels differed in VASP by 0.03 eV, and 70 formation energies by 0.05 (root mean squares; 2 and 4% of the gap). From each method's conduction edge, 136 levels lay on average 0.53 eV higher in r²SCAN than in the RPA with G₀W₀'s edge, and 0.38 higher in HSE06 (20 and 14% of G₀W₀'s gap). DD-PBE0's and HISS's differed from the RPA's by 2 and 4% of it (root mean squares), though their gaps are 19 and 23% wider. None of those was a one-electron level, or that of a hydroxyl's own search. The following tests are of the same methods in amorphous In–Ga–Zn oxides, and not in this film. At 34 sites r²SCAN's search was repeated with twice the effort and another seed. Of their 60 forms, 49 kept their energy within 0.05 eV. Seven came out lower, by up to 0.4 eV (about 30% of r²SCAN's gap), and four higher, by up to 0.75. Forms in five compositions were relaxed again in cells eight times as large, in r²SCAN at the lower cutoff and with no new search. Some bare vacancies then gave their electrons to the band, and fell by 0.4 to 1.5 eV (30% of r²SCAN's gap or more), so the small cell can hold forms that a film wouldn't. They were all three neutral ones whose filled level lay within 0.3 eV of the conduction edge, three of 13 from there to 0.7, and seven of nine at +1 within 0.6, but none of 13 deeper forms. With electrons kept at the defect, 39 levels moved by 0.05 eV (root mean square; 4% of that gap), and 81 formation energies by 0.06, but 20 others, in which more than five atoms move over 0.5 Å, by 0.18 (15%). Those tests were made before starts that rearrange the film were added at −1. With about twice the starts, that form's energy then stayed within 0.05 eV at 11 of 16 sites, fell at two, by up to 0.7 eV (about half of r²SCAN's gap), and rose at three, by up to 0.5. In cells eight times as large, 20 forms with two electrons trapped beside one H were relaxed again too. Five of the nine whose filled level lay over r²SCAN's conduction edge or within 0.3 eV of it gave them to the band, but none of 11 deeper ones. With their electrons kept, their levels moved by 0.05 eV (root mean square; 3% of r²SCAN's gap).", "lab_check": "Nothing that this method gives for defects in this film has been checked against measurements. Against six measured amorphous oxides with Sn or Mg, HSE06's gaps were on average 31% too narrow, and HISS's and DD-PBE0's 12 and 15% off (root mean squares). What follows is of the same method in oxides of In, Ga and Zn alone. We found no measured thermodynamic level or formation energy of this defect in an amorphous film, so those and their trends with composition are unchecked. In crystalline ZnO, r²SCAN makes H on an O site a shallow donor, as is observed. Five of hydrogen's harmonic wavenumbers in crystalline ZnO and In₂O₃ were 5.3% from measured ones in r²SCAN (root mean square, with the stretches' anharmonicity taken out), which just misses our bar of 5%. This defect's two were 8% low and 5% high. HSE06's gap of amorphous InGaZnO₄ is 21% under measured ones, and DD-PBE0's and HISS's are 8 to 9% over.", "cell": {"atoms": "In30 Si10 Zn20 O85", "side_Å": 12.23, "film's_density_g/cm³": 5.81}, "site": "cell 5, site 90 (In2Si), an O that was chosen at random, apart from its cell's others, but its defect then led to a lower form of the cell, in which it needn't be a typical one", "that_O_in_the_perfect_film": {"its_metals_(and_how_many_O_each_has)": "Si at 1.64 Å (4 O), In at 2.07 Å (6 O), In at 2.25 Å (6 O)", "Bader_charge_e": -1.51, "electron's_potential_energy_over_the_mean_at_O_eV": -0.3, "atoms_within_3.5_Å_xyz": "O 0.00 0.00 0.00; Si -0.43 -0.27 -1.56; In -1.43 0.94 1.17; In 1.44 -0.70 1.59; O 1.04 -0.51 -2.22; O -0.55 -0.94 2.48; O -1.27 0.98 -2.20; O -1.44 -1.54 -1.83; O -2.69 -0.68 0.78; O 1.70 1.50 1.87; O -0.23 2.99 0.73; O 2.69 -1.53 0.11; Si 1.35 2.73 0.84; O 2.07 2.40 -0.61; O -0.33 -3.35 0.28; In -2.04 -2.42 1.49"}, "cell's_gap_eV": {"r²SCAN": 1.42, "HSE06": 2.49, "DD-PBE0": 3.5, "HISS": 3.41, "HSE06, relaxed": 2.58}, "calculated_static_permittivity_in_the_correction": 13.3, "charges": [{"charge": "+1", "starting_structures": "27, of which 1 went to another place or bonding", "hydrogen_is": "H on metal", "hydrogen": [{"nearest_O_Å": 2.33, "its_metals": "In at 1.83 Å (4 O), In at 1.87 Å (5 O)", "Bader_charge_e": -0.39}], "from_the_chosen_site_Å": 0.8, "film's_change": {"furthest_move": "O by 1.49 Å", "move_over_0.5_Å": "14 O, 3 In, 2 Zn and 1 Si", "bonds_broken": "10 In–O and 5 Zn–O", "bonds_made": "5 In–O, 1 Si–O and 3 Zn–O"}, "atoms_within_3.5_Å_xyz": "H 0.00 0.00 0.00; In -1.45 1.10 0.21; In 1.42 -0.16 1.20; O 1.08 -0.41 -2.02; O -0.32 -0.62 2.39; O -1.12 1.26 -2.01; O 1.64 2.02 0.70; Si -0.34 0.01 -2.72; O -2.99 -0.26 0.46; O -0.97 2.25 1.95; O 1.62 -2.38 1.33; O -0.36 -3.15 -0.37; O -1.42 -1.25 -2.68; O 3.41 -0.41 0.24", "H's_wavenumbers_cm⁻¹": [1555, 1105, 650], "formation_energy_eV": {"r²SCAN": 3.08, "HSE06": 3.09, "DD-PBE0": 3.57, "HISS": 3.8, "HSE06, relaxed": 3.11}, "of_which_the_images'_correction_in_r²SCAN_eV": 0.03, "to_add_for_a_free_energy_eV": {"note": "Those two gases can't be in equilibrium together. In H₂, water sets a far lower potential for O, which wasn't calculated."}}, {"charge": "0", "starting_structures": "7, of which 3 gave electrons to the conduction band and 1 trapped their charge elsewhere in the film", "hydrogen_is": "H on metal", "hydrogen": [{"nearest_O_Å": 2.423, "its_metals": "Si at 1.49 Å (3 O), In at 2.02 Å (5 O)", "Bader_charge_e": -0.71}], "trapped_electrons": {"of_the_highest_filled_level": "In with 5 O has 21% (and gains 0.38 e), In with 5 O has 15% (and gains 0.27 e)", "closest_of_those_metals": "In–In at 3.02 Å, against 3.39 in the perfect film"}, "from_the_chosen_site_Å": 0.86, "film's_change": {"furthest_move": "O by 2.88 Å", "move_over_0.5_Å": "9 O, 1 Zn and 1 In", "bonds_broken": "3 In–O, 2 Si–O and 2 Zn–O", "bonds_made": "4 In–O, 2 Si–O and 2 Zn–O"}, "trapped_electrons'_Kohn–Sham_level_eV": {"r²SCAN": -0.72, "HSE06": -1.35, "DD-PBE0": -2.28, "HISS": -2.0, "HSE06, relaxed": -1.34}, "formation_energy_eV": {"r²SCAN": 5.58, "HSE06": 5.44, "DD-PBE0": 5.51, "HISS": 5.88, "HSE06, relaxed": 5.42}}, {"charge": "−1", "starting_structures": "70, of which 40 gave electrons to the conduction band and 9 trapped their charge elsewhere in the film", "hydrogen_is": "H on metal", "hydrogen": [{"nearest_O_Å": 2.427, "its_metals": "Si at 1.49 Å (3 O), In at 2.02 Å (5 O)", "Bader_charge_e": -0.72}], "trapped_electrons": {"of_the_highest_filled_level": "In with 4 O has 21% (and gains 0.70 e), In with 5 O has 14% (and gains 0.42 e)", "closest_of_those_metals": "In–In at 2.78 Å, against 3.39 in the perfect film"}, "from_the_chosen_site_Å": 0.85, "film's_change": {"furthest_move": "O by 3.34 Å", "move_over_0.5_Å": "9 O, 1 Zn and 1 In", "bonds_broken": "8 In–O, 1 Si–O and 1 Zn–O", "bonds_made": "6 In–O, 1 Si–O and 1 Zn–O"}, "atoms_within_3.5_Å_xyz": "H 0.00 0.00 0.00; Si 0.10 -0.09 -1.49; In -0.35 1.39 1.42; O 1.74 1.29 1.10; O -0.86 -1.34 -1.85; O -0.58 1.25 -2.08; O 1.66 -0.26 -1.86; O 0.17 -0.50 2.57; In -1.36 -1.89 1.39; O 0.39 -2.70 0.34; O -2.19 1.87 0.60; In 2.43 -0.36 2.09", "H's_wavenumbers_cm⁻¹": [2176, 964, 807], "trapped_electrons'_Kohn–Sham_level_eV": {"r²SCAN": -0.65, "HSE06": -1.29, "DD-PBE0": -2.2, "HISS": -1.88, "HSE06, relaxed": -1.37}, "formation_energy_eV": {"r²SCAN": 5.21, "HSE06": 4.72, "DD-PBE0": 4.35, "HISS": 4.71, "HSE06, relaxed": 4.68}, "of_which_the_images'_correction_in_r²SCAN_eV": 0.1, "to_add_for_a_free_energy_eV": {"note": "Those two gases can't be in equilibrium together. In H₂, water sets a far lower potential for O, which wasn't calculated."}}], "level_(+1/−1)_from_the_conduction_edge_eV": {"r²SCAN": 1.07, "HSE06": 0.82, "DD-PBE0": 0.39, "HISS": 0.45, "HSE06, relaxed": 0.78}, "stable_charge_at_the_conduction_edge,_before_any_hop": {"r²SCAN": "+1", "HSE06": "+1", "DD-PBE0": "+1", "HISS": "+1", "HSE06, relaxed": "+1"}, "those_methods_agree_on_it": true, "repeats": [{"method": "Exact exchange with RPA correlation in our DFT code, on r²SCAN's orbitals, with a screening cutoff of 200 eV and at the same k-point and structures. The program warns of so coarse a mesh, but in one InGaZnO₄ cell a 2×2×2 one moved a level and two barriers by under 0.01 eV (about 1% of a barrier). The gap and the edge are G₀W₀'s, on r²SCAN, with a 2×2×2 mesh and a screening cutoff of 100 eV, and the images' correction is r²SCAN's.", "cell's_gap_eV": 2.88, "level_(+1/−1)_from_the_conduction_edge_eV": 0.39}], "notes": ["Adding this defect and undoing it lowered the cell by 0.65 eV in r²SCAN, so the search began again from the lower cell, in which the chosen O may have moved, and all values are counted from that.", "At charge 0, the program warns of unconfirmed_state in r²SCAN, HSE06, DD-PBE0, HISS and relaxed HSE06.", "At charge −1, a start whose charge was trapped further off, and so doesn't count as this defect's, lay 0.3 eV lower in the search.", "At charge −1, the film doesn't go back once the defect is undone, but in r²SCAN stays 1.34 eV over where it began."], "note_on_the_runs": "A run of rough relaxations has up to four, with the time of all and the steps of the longest.", "run_times": ["rough r²SCAN relaxations of a search, in our DFT code, 104 runs (145 atoms): 37 to 2,485 s each on 4 vCPUs (AMD EPYC, AMD EPYC 9755, Intel Xeon).", "relaxations with a learned potential, and not DFT, 4 runs (145 atoms): 5 to 9 s each on one shared H100.", "r²SCAN relaxation and single point, in our DFT code, 7 runs (145 atoms): 130 to 867 s each on 8 vCPUs (AMD EPYC, AMD EPYC 9755, Intel Xeon).", "single points in HSE06, DD-PBE0, HISS, with the search for lower states, in our DFT code, 4 runs (145 atoms): 36 to 146 s each on one H100.", "HSE06 relaxation and single point, in our DFT code, 4 runs (145 atoms): 20 to 62 s each on one H100.", "r²SCAN force constants by finite differences, in our DFT code, 3 runs (145 atoms): 280 to 551 s each on 8 vCPUs (Intel Xeon).", "the molecule O₂ in each method, in our DFT code (2 atoms): 42 s on one H200.", "the molecule H₂ in each method, in our DFT code (2 atoms): 59 s on one H200.", "single point with r²SCAN, then GW, in our DFT code (145 atoms): 30 s on one H100.", "single point with r²SCAN, then the RPA, in our DFT code, 2 runs (145 atoms): 63 to 70 s each on one H100.", "single points in r²SCAN, HSE06, DD-PBE0, HISS, with the search for lower states, in our DFT code (145 atoms): 94 s on one H100.", "single points in HSE06, with the search for lower states, in our DFT code (145 atoms): 31 s on one H100."]}